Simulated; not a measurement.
{"formula": "BiGaTe", "space_group": "Cm", "property": "point defect", "of": {"defect": "O on Te's site", "site": ["Te", "2a", 0.7798, 0, 0.2101]}, "method": {"name": "HSE06 supercell at one k-point, with the atoms held where r²SCAN+rVV10 left them after a search in PBEsol, and corrected for its size", "program": "VASP 6.6.1, with our DFT code for the band gap and the permittivities, and pydefect 0.10.1 for the correction"}, "notes": ["Charges from +2 to −2 were calculated, in a supercell of 48 atoms whose images lie 10.8 Å apart. There, at one mean-value k-point, away from Γ, VASP relaxed 20 defect structures with PBEsol, and then, with r²SCAN+rVV10, the best at each charge that the defect held. A relaxation stops, often at its first step in the second functional, once it is predicted to gain under 4 meV more in the first or 8 meV in the second, and that gain is counted. One that runs out of steps may have up to 50 meV left. The size correction (after Kumagai and Oba) uses a static permittivity of 9.5 to 13.8 by axis. Of two sites it is on the one that is lowest at a charge of 0, by 0.05 eV in PBEsol. Its other charges were started only there, and on another site its levels may differ.", "An electron that might trap itself beside it wasn't sought. Only the nearest neighbours are listed, so longer bonds may be left out.", "The remaining notes are on the crystal's structure and ground state.", "The ground state's two gaps alone don't show whether spin–orbit coupling has inverted the bands.", "Without spin–orbit coupling, the gap in r²SCAN+rVV10 of a compound of Pb, Bi or Po can be far wider than the real one, as it is in PbTe and Bi₂Te₃.", "With spin–orbit coupling a gap in r²SCAN+rVV10 is usually too narrow, unless the bands are inverted, so it needn't be nearer the real one than the gap without."], "values": {"host_band_gap_eV": 1.5, "stable_charges": [0], "transition_levels": []}, "structure": {"cell": {"a": 16.307, "b": 4.151, "c": 6.856, "beta": 115.49}, "sites": [["Bi", "2a", 0, 0, 0], ["Bi", "2a", 0.4931, 0, 0.678], ["Ga", "2a", 0.1836, 0, 0.2512], ["Ga", "2a", 0.674, 0, 0.7872], ["Te", "2a", 0.2502, 0, 0.6809], ["Te", "2a", 0.7798, 0, 0.2101]], "relaxed_in": "r²SCAN+rVV10", "starting_structure": "a calculated one from the Alexandria database"}, "ground_state": {"method": "r²SCAN+rVV10", "program": "our DFT code", "energy_above_hull_meV_per_atom": 52, "magnetic_order": "none"}, "notes_on_the_results": {"notes": ["VASP then ran HSE06 on three of the defect's structures and on the perfect cell, with the atoms held. Those are the states that were stable in r²SCAN or might become so, and the hybrid hasn't tested any other charge. The valence-band top is the perfect cell's highest level, moved by r²SCAN's step from its k-point to the true top, and the gap of 1.5 eV is HSE06's by our DFT code. These values leave out spin–orbit coupling, which narrows the ground state's gap by 0.59 eV.", "The defect is neutral at every Fermi level, with no level found in the gap. No positive state was found to be stable in the gap. No negative state was found to be stable in the gap (though the crossing (0/−1) lies only 0.18 eV inside the conduction band).", "Counting from the valence-band top, the study from r²SCAN+rVV10's energies, in the same gap, has no level in the gap.", "At a charge of 0, it has 3 Ga at 1.98 to 2.01 Å, where Te had 3 Ga at 2.66 to 2.69 Å, and lies 0.9 Å off the site."], "on_the_method": {"known_error": "This sort of defect wasn't checked systematically, but donors' levels deeper than 0.1 eV were 0.3 eV from measured ones on average, and anion vacancies' 0.5 eV."}}, "run_times": {"this_property": ["Our DFT code, r²SCAN single point, 2 runs (6 atoms): 8 s (48 k-points) and 18 s (200 k-points) on 4 vCPUs (AMD EPYC).", "Our DFT code, r²SCAN single point with band energies, 5 runs (6 atoms): from 10 s (48 k-points, bands at 11 k-points) to 24 s (135 k-points, bands at 4 k-points) on 4 vCPUs, summing to 90 s.", "Our DFT code, HSE06 single point with band energies (6 atoms, 80 k-points, bands at 5 k-points): 3.4 min on 16 vCPUs (Intel Xeon).", "Our DFT code, r²SCAN DFPT Γ-point phonons, permittivity and Born charges with their ground state (6 atoms, 135 k-points, 525-point k-mesh for the density and further k-points of its own for the field's response): 2.6 min on 16 vCPUs (Intel Xeon).", "pydefect, finite-size charge corrections, 19 runs: 2 to 3 s each on 4 vCPUs, summing to 41 s.", "Its runs, timed or not, include those on the perfect crystal, and the semilocal search for the defect's structures."]}}